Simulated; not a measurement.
{"formula": "Ba4Y2Cu6O13", "space_group": "Fmmm", "property": "altermagnetism and spin splitting", "method": {"name": "r²SCAN+U (U = 3 eV on Cu)", "program": "dft", "known_error": "Its classing of a given order agreed with a second analysis for all 137 antiferromagnets in our tests, so it is as sure as the calculated order and structure."}, "notes": ["The remaining notes are on the crystal's structure and ground state.", "In our tests on ten oxides and oxychlorides of divalent Cu, the gap in r²SCAN with a U missed measured ones by 0.4 eV on average, and was from 1.0 too narrow to 0.4 too wide.", "r²SCAN+U can choose the wrong magnetic order, or give one to a crystal that really has none."], "structure": {"cell": {"a": 7.668, "b": 7.815, "c": 23.596}, "sites": [["Ba", "16n", 0.2415, 0, 0.0963], ["Y", "8d", 0.25, 0, 0.25], ["Cu", "8h", 0, 0.24, 0], ["Cu", "16m", 0, 0.2484, 0.3192], ["O", "4a", 0, 0, 0], ["O", "8i", 0, 0, 0.1878], ["O", "8i", 0, 0, 0.3091], ["O", "16j", 0.25, 0.25, 0.1897], ["O", "16m", 0, 0.2253, 0.4238]], "relaxed_in": "r²SCAN+U (U = 3 eV on Cu)", "starting_structure": "a calculated one from the Alexandria database"}, "values": {"is_altermagnet": false, "largest_spin_moment_within_a_sphere_μB": 0.59, "best_other_order_less_best_altermagnet_meV_per_magnetic_atom": -3.7}, "ground_state": {"method": "r²SCAN+U", "program": "dft", "energy_above_hull_meV_per_atom": 12, "magnetic_order": "antiferromagnetic"}, "notes_on_the_results": {"notes": ["In the calculated order, spins are opposed in all of the Cu2–Cu2 pairs at 3.26 Å and in all of the Cu1–Cu1 pairs at 3.75 Å. An element's sites are numbered as they come in the structure. The real crystal's pattern can be another.", "It isn't an altermagnet, since an inversion takes one spin's atoms to the other's, which makes the two spins' bands the same at every k-point. Of the orders that were searched, the best altermagnet lies 3.7 meV per Cu higher. That compares the best order of each sort on the structure and k-points of the search's rougher runs, and so leaves out what each gains by relaxing."]}}